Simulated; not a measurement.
{"film": "amorphous In–Ga oxide (In:Ga = 1:5)", "defect": "one Cl in place of an O", "series": "Cl atoms in place of O in amorphous In–Ga oxide (In:Ga = 1:5), from site to site", "method": "Plane-wave PAW DFT in our DFT code, at the one k-point (¼, ¼, ¼) and at the film's own fixed lattice. r²SCAN found the structures, with the middle of a smooth cutoff at 330 eV in the searches and then at 540 eV. HSE06, DD-PBE0 and HISS are single points at those structures, at 510 eV. DD-PBE0 has 1/ε∞ = 0.298 of exact exchange, by the film's calculated ε∞, and HISS is a double range-separated hybrid. An even number of electrons was relaxed without spin, and then tested for a lower magnetic state in r²SCAN, but not in the hybrids. \"HSE06, relaxed\" is no single point, but has each structure converged again in HSE06. At each charge DFT relaxed starting structures about the site. Where a first round of those gave a form of the wanted sort, with an even number of electrons, a learned potential proposed more. The lowest form of that sort was taken, which needn't be the lowest in the cell. Where hops were searched, it then settled, step by step, into any lower minimum that it reaches with its charge kept, either over less than 0.2 eV or, if that minimum is no hop away, by a way no higher than its lowest hop. The film wasn't annealed about it. At +1 it's the ion Cl⁻ at the chosen O's site, or within 2.5 Å of it. At −1, r²SCAN searched for a form that traps two further electrons on metals, of which one lies within 4.2 Å of that site or of the ion. Where there is none, or the level (+1/−1) lies over the conduction edge, it's a shallow donor as far as this search shows, and any such trap is at most metastable. Its starts had the ion at or beside its site, so that form and level are for an ion that has had no time to diffuse away. Parting into a neutral vacancy and a distant ion is often lower, and is estimated apart, where both were calculated. That adds the vacancy's formation energy to that of the added ion that is its cell's lowest in r²SCAN, with no interaction or barrier. Charge 0 wasn't searched, since all three traps of one electron that we tested gave it to the band in a larger cell. A formation energy has the Fermi level at the same method's conduction edge, counts Cl from ½Cl₂ and O from ½O₂ at rest, and has Kumagai and Oba's correction for a charge's images. A level (q/q′) is the Fermi level at which those charges' lowest forms tie. Unless they say otherwise, levels are counted from the same method's conduction edge in the perfect cell, with its atoms at rest, so a positive one is in the band. The valence edge is that cell's highest filled level, and a level under it means that the holes would rather be in the band. Two charges' forms may lie at different places, and what is calculated from both then includes the energy of that move. The edges are from a 2×2×2 mesh through Γ. Electrons that spread over more than a quarter of the atoms are the band's, and give no value. Atoms' charges and spins, lengths and harmonic wavenumbers are r²SCAN's, the last with all but the defect's own atoms held. A free energy adds the ideal gases, those atoms' modes and an O₂'s spin states, less the chosen O's three modes for each O of the film that those atoms include or replace, and no other change in the film's vibrations or edges. To see whether the glass itself had relaxed, each of r²SCAN's forms was undone and relaxed, which can miss a gain. A form one hop away wasn't, and may include one. It's the end of a hop that was recorded, and others may end lower. In, Ga and Zn count as bonded to O, F or N within 2.65, 2.35 and 2.5 Å, and to Cl within 0.35 more. Two anions are bonded within 2.1 Å, or 2.3 with Cl. A metal's count of O leaves out an added O₂. Its bond to O is broken or made if it passes that length by 0.15 Å on both sides. Coordinates are in Å from the middle of the defect's anions, or from the O that has most of a lone hole, as are a form's distances to the chosen site and to other forms. The film's change leaves out any atom that is added or taken out, with its bonds.", "film's_making": "The film is modelled by 8 cubic, periodic and stoichiometric cells of 180 atoms, with no surface and no hydrogen of their own. A learned potential cooled each from a melt, at 10 K/ps from 1,900 to 700 K, at no pressure. r²SCAN relaxed the cells to zero pressure, though a cube keeps a shear stress of about 1 GPa, and aged them: it put a vacancy (neutral, and +2) or a proton at each O, or a hydride beside each metal atom, relaxed, undid that and relaxed again, and kept any form that was over 0.04 eV lower with no O–O or metal–metal bond. A wider search can still find lower ones. A sputtered or ALD film isn't made so, and its structure may differ.", "known_errors": "At 30 sites of ten such defects in three compositions, r²SCAN's search was repeated with up to twice the starts and other random shakes. Of their 55 forms, 51 kept their energy within 0.05 eV. The other four differed by 0.3 to 0.5 eV (20 to 35% of r²SCAN's mean gap), two each way, so a search can miss a lower form. The two that fell were among the five traps beside F or Cl, so the level (+1/−1) may well be too high, there by 0.15 eV. In cells four times as large, relaxed again in r²SCAN at the lower cutoff and with no new search, 55 formation energies moved by 0.13 eV, and 39 levels by 0.12 (root mean squares; both about 9% of that gap). Those of charged added O, of two holes and of two trapped electrons moved by up to 0.5. At the same structures, 16 r²SCAN levels differed in VASP by 0.04 eV, and 47 formation energies by 0.08 (root mean squares; 3 and 6% of that gap). At 15 sites this defect's formation energy at +1 was higher there, by 0.13 eV (9%) on average, for a reason that we haven't traced. From each method's conduction edge, 27 two-electron levels of added O, and of N, F or Cl in an O's place, lay on average 0.60 eV higher in r²SCAN than in the RPA with G₀W₀'s edge, and 0.42 higher in HSE06 (20 and 14% of G₀W₀'s gap). DD-PBE0's and HISS's differed from the RPA's by 2 and 4% of it (root mean squares).", "lab_check": "No energy or level of this defect in an amorphous film was compared with a measurement, so those and their trends with composition are unchecked. In crystals, the enthalpies of making ZnCl₂, GaCl₃ and InCl₃ from their metals' oxides and Cl₂, with O₂ given off, were compared with measured ones, at 298 K and with r²SCAN's harmonic modes. HSE06's were 0.06 eV off for each Cl (a root mean square; 25% of these small enthalpies), within our bar of 0.2 eV, r²SCAN's 28%, DD-PBE0's 24% and HISS's 9%. HSE06's changes between metals were off by 12% of the measured changes, within our bar of 50%. None has dispersion, which would lower these open crystals, so errors may cancel there. HSE06's gap of amorphous InGaZnO₄ is 21% under measured ones, and DD-PBE0's and HISS's are 8 to 9% over.", "cell": {"atoms": "In12 Ga60 O108", "side_Å": 13.13, "film's_density_g/cm³": 5.5}, "site": "cell 6, site 101 (InGa2), an O that was chosen at random, apart from its cell's others", "that_O_in_the_perfect_film": {"its_metals_(and_how_many_O_each_has)": "Ga at 1.85 Å (4 O), Ga at 1.86 Å (4 O), In at 2.18 Å (6 O)", "Bader_charge_e": -1.3, "electron's_potential_energy_over_the_mean_at_O_eV": 0.35, "atoms_within_3.5_Å_of_it_xyz": "O 0.00 0.00 0.00; Ga 0.57 0.54 1.68; Ga 0.21 -1.79 -0.46; In 0.57 0.68 -1.99; O 1.68 -1.43 -1.50; O -2.58 1.35 0.41; O 2.19 1.54 1.26; O 0.50 -2.74 1.06; O 0.89 2.69 -1.12; O -1.35 -2.57 -0.96; O -0.42 1.69 2.62; O -1.15 1.85 -2.33; O 1.13 -0.75 2.90; Ga -2.62 1.25 -1.46"}, "cell's_gap_eV": {"r²SCAN": 1.68, "HSE06": 2.79, "DD-PBE0": 3.98, "HISS": 3.78, "HSE06, relaxed": 2.84}, "calculated_static_permittivity_in_the_correction": 11.8, "charges": [{"charge": "+1", "starting_structures": "26", "it_is": "a chloride ion", "its_anions": [{"atom": "Cl", "its_metals_(and_how_many_O_each_has)": "Ga at 2.32 Å (3 O), Ga at 2.32 Å (3 O), In at 2.78 Å (5 O)", "Bader_charge_e": -0.63}], "from_the_chosen_site_Å": 0.27, "film's_change": {"furthest_move": "In by 0.80 Å", "move_over_0.5_Å": "1 In and 2 O", "bonds_broken": "1 In–O", "bonds_made": "1 In–O and 1 Ga–O"}, "atoms_within_3.5_Å_xyz": "Cl 0.00 0.00 0.00; Ga 0.83 0.54 2.10; Ga 0.50 -2.18 -0.62; In 0.50 0.89 -2.58; O -2.46 1.36 0.47; O 1.00 2.61 -1.17; O 0.71 -2.77 1.09; O 2.34 1.46 1.41; O -1.18 -2.70 -0.95; Ga -2.60 1.22 -1.39; O -0.35 1.71 2.67; O 2.03 -1.96 -1.52; O -1.21 1.94 -2.31; O -2.55 -0.55 -2.11; O 0.11 -1.11 -3.21; O 1.34 -0.89 3.08", "its_own_atoms'_wavenumbers_cm⁻¹": [290, 244, 146], "formation_energy_eV": {"r²SCAN": 2.02, "HSE06": 2.39, "DD-PBE0": 2.83, "HISS": 2.76, "HSE06, relaxed": 2.42}, "of_which_the_images'_correction_in_r²SCAN_eV": 0.11, "to_add_for_a_free_energy_eV": {"against": "1 bar of Cl₂ and 0.2 bar of O₂", "100 °C": -0.04}}, {"charge": "−1", "starting_structures": "44, of which 24 shared their charge with a band, or had no bond to hold it", "it_is": "a chloride ion, with two electrons trapped near it", "its_anions": [{"atom": "Cl", "its_metals_(and_how_many_O_each_has)": "Ga at 2.29 Å (3 O), Ga at 2.31 Å (3 O)", "Bader_charge_e": -0.63}], "trapped_electrons": {"of_the_highest_filled_level": "Ga with 3 O has 19% (and gains 0.63 e), In with 4 O has 19% (and gains 0.56 e)", "closest_of_those_metals": "Ga–In at 2.68 Å, against 3.29 in the perfect film"}, "from_the_chosen_site_Å": 0.23, "film's_change": {"furthest_move": "O by 2.15 Å", "move_over_0.5_Å": "6 O, 2 In and 3 Ga", "bonds_broken": "5 In–O and 1 Ga–O", "bonds_made": "3 In–O and 4 Ga–O"}, "atoms_within_3.5_Å_xyz": "Cl 0.00 0.00 0.00; Ga 0.58 0.52 2.16; Ga 0.30 -2.17 -0.73; O -2.61 1.25 0.31; O 2.17 1.38 1.53; In -0.20 0.93 -2.90; O 0.53 -2.89 0.93; Ga -2.55 1.10 -1.62; O -0.07 3.19 0.50; O 1.83 -2.09 -1.65; O -1.38 -2.75 -1.05; O 0.78 2.54 -1.96; O 1.13 -1.00 3.02; O -0.47 1.70 2.96", "its_own_atoms'_wavenumbers_cm⁻¹": [289, 242, 112], "trapped_electrons'_Kohn–Sham_level_from_the_conduction_edge_eV": {"r²SCAN": -0.91, "HSE06": -1.62, "DD-PBE0": -2.66, "HISS": -2.21, "HSE06, relaxed": -1.64}, "formation_energy_eV": {"r²SCAN": 3.61, "HSE06": 3.48, "DD-PBE0": 2.98, "HISS": 3.36, "HSE06, relaxed": 3.45}, "of_which_the_images'_correction_in_r²SCAN_eV": 0.06, "to_add_for_a_free_energy_eV": {"against": "1 bar of Cl₂ and 0.2 bar of O₂"}}], "between_the_charges'_forms_in_r²SCAN_Å": {"+1 and −1": 0.2}, "levels_from_the_conduction_edge_eV": {"(+1/−1)": {"r²SCAN": 0.79, "HSE06": 0.55, "DD-PBE0": 0.08, "HISS": 0.3, "HSE06, relaxed": 0.52}}, "stablest_of_these_charges_at_the_conduction_edge,_before_any_hop": {"r²SCAN": "+1", "HSE06": "+1", "DD-PBE0": "+1", "HISS": "+1", "HSE06, relaxed": "+1"}, "those_methods_agree_on_it": true, "formation_energy_of_this_site's_bare_vacancy,_before_any_settling_elsewhere,_by_charge_eV": {"+2": {"r²SCAN": 5.04, "HSE06": 5.39, "DD-PBE0": 6.46, "HISS": 6.52, "HSE06, relaxed": 5.45}, "0": {"r²SCAN": 3.82, "HSE06": 3.62, "DD-PBE0": 3.69, "HISS": 3.91, "HSE06, relaxed": 3.62}}, "energy_of_filling_it_from_½Cl₂,_with_electrons_at_the_conduction_edge_eV": {"from charge 0 to +1": {"r²SCAN": -1.8, "HSE06": -1.24, "DD-PBE0": -0.86, "HISS": -1.15, "HSE06, relaxed": -1.2}, "from charge +2 to +1": {"r²SCAN": -3.02, "HSE06": -3.0, "DD-PBE0": -3.63, "HISS": -3.75, "HSE06, relaxed": -3.03}}, "if_it_parts_into_that_vacancy_and_a_distant_ion": {"added_ions_compared_in_this_cell": 1, "formation_energy_of_the_lowest_at_−1_eV": {"r²SCAN": -0.88, "HSE06": -0.75, "DD-PBE0": -1.29, "HISS": -1.17, "HSE06, relaxed": -0.78}, "its_sum_with_the_neutral_vacancy's_eV": {"r²SCAN": 2.93, "HSE06": 2.88, "DD-PBE0": 2.4, "HISS": 2.75, "HSE06, relaxed": 2.84}, "that_sum_over_the_searched_form_at_−1_eV": {"r²SCAN": -0.67, "HSE06": -0.6, "DD-PBE0": -0.58, "HISS": -0.61, "HSE06, relaxed": -0.61}, "level_(+1/−1)_with_that_sum,_from_the_conduction_edge_eV": {"r²SCAN": 0.46, "HSE06": 0.24, "DD-PBE0": -0.22, "HISS": -0.01, "HSE06, relaxed": 0.21}}, "notes": ["At charge −1, the film doesn't go back once the defect is undone, but in r²SCAN stays 2.49 eV over where it began.", "In r²SCAN, HSE06, DD-PBE0, HISS and relaxed HSE06 it's a shallow donor here, unless the ion can leave its site behind, and this form at −1 is at most metastable."], "note_on_the_runs": "A run of rough relaxations has up to four, with the time of all and the steps of the longest.", "run_times": ["rough r²SCAN relaxations of a search, in our DFT code, 30 runs (180 atoms): 87 to 2,918 s each on 4 vCPUs (AMD EPYC, Intel Xeon).", "relaxations with a learned potential, and not DFT (180 atoms): 9 s on one shared H100.", "r²SCAN relaxation and single point, in our DFT code, 4 runs (180 atoms): 288 to 623 s each on 8 vCPUs (Intel Xeon).", "single points in HSE06, DD-PBE0, HISS, with the search for lower states, in our DFT code, 3 runs (180 atoms): 42 to 47 s each on one H100.", "HSE06 relaxation and single point, in our DFT code, 3 runs (180 atoms): 24 to 33 s each on one H100.", "r²SCAN force constants by finite differences, in our DFT code, 3 runs (180 atoms): 239 to 711 s each on 8 vCPUs (AMD EPYC, Intel Xeon).", "the molecule Cl₂ in each method, with its modes, in our DFT code (2 atoms): 158 s on 8 vCPUs (AMD EPYC).", "the molecule O₂ in each method, in our DFT code (2 atoms): 52 s on one H200.", "single points in r²SCAN, HSE06, DD-PBE0, HISS, with the search for lower states, in our DFT code (180 atoms): 153 s on one H100.", "single points in HSE06, with the search for lower states, in our DFT code (180 atoms): 43 s on one H100."]}